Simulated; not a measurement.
{"formula": "Y2PdTe3", "space_group": "Pnma", "property": "Bader charges", "method": {"name": "r²SCAN+rVV10, with Bader's analysis of the density", "program": "our DFT code", "known_error": "In our tests on over 100 crystals, our DFT code's and VASP's mean charges of an element differed by 0.01 e in the median, and by about 0.3 e at most, in perchlorates, where our DFT code's match a calculation with all the electrons."}, "notes": ["Sites are numbered by element in the order of the structure's list, and are given only where an element's atoms differ by 0.05 e or more.", "A Bader charge is not an oxidation state: in a salt it's usually smaller, and in an alloy it also counts how the atoms share the space.", "Our own script averages the atoms' charges, and gives any maximum of the density on a bond between two like atoms of a non-metal or metalloid to those atoms.", "The values leave out spin–orbit coupling.", "The remaining notes are on the crystal's structure and ground state.", "Without spin–orbit coupling, a narrow gap in r²SCAN+rVV10 of a compound of Sb, Te, Hg or Tl can be too wide as well as too narrow."], "caution": "The crystal's structure or ground state is in some doubt; see the notes after the results.", "values": {"mean_charges_e": {"Y": 1.82, "Pd": -0.66, "Te": -1.0}, "charges_of_unlike_sites_e": {"Te1": -1.22, "Te2": -0.75, "Te3": -1.02}, "mean_basin_volumes_Å3": {"Y": 16.4, "Pd": 22.8, "Te": 34.5}}, "structure": {"cell": {"a": 12.385, "b": 4.303, "c": 11.941}, "sites": [["Y", "4c", 0.034, 0.25, 0.1882], ["Y", "4c", 0.2039, 0.25, 0.4843], ["Pd", "4c", 0.2934, 0.25, 0.7415], ["Te", "4c", 0.1142, 0.25, 0.9379], ["Te", "4c", 0.3074, 0.25, 0.1755], ["Te", "4c", 0.4574, 0.25, 0.8805]], "relaxed_in": "r²SCAN+rVV10", "starting_structure": "a calculated one from the Alexandria database"}, "ground_state": {"method": "r²SCAN+rVV10", "program": "our DFT code", "energy_above_hull_meV_per_atom": 43, "magnetic_order": "none"}, "notes_on_the_results": {"notes": ["The remaining notes are on the crystal's structure and ground state.", "The ground state's band edges weren't searched for again with spin–orbit coupling, so its gap with that may be too wide."]}, "run_times": {"this_property": ["Our DFT code, r²SCAN+rVV10 single point with Bader charges (24 atoms, 84 k-points): 45 s on 16 vCPUs (AMD EPYC)."]}}